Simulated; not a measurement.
{"formula": "K2NaVF6", "space_group": "R-3m", "property": "phonon spectrum", "method": {"name": "harmonic phonons by finite displacements in r²SCAN+U", "program": "Our DFT code for the forces and phonopy 4.13 for the interpolation, with our own scripts for the force constants and sums", "known_error": "In our tests of r²SCAN, 11 of 136 crystals with a measured structure had an imaginary mode, and in 7 crystals whose lowest mode was at 20i to 73i cm⁻¹, VASP's lay within 9 cm⁻¹ of it."}, "notes": ["The force constants are from frozen waves at 4 distinct wavevectors, on a superlattice that is at least 11 Å across.", "The LO–TO splitting is from Born charges and ε∞ found by perturbation theory in our DFT code with PBEsol+U, on the crystal as relaxed in PBEsol+U, with a U of 2.4 eV on V, so the longitudinal modes and the highest frequency are less sure than the rest.", "The optical frequencies at Γ are without the shift of the longitudinal modes.", "The zone's boundary is listed only where a wave doubles the cell.", "The dispersion's lines are in the reciprocal axes of the conventional cell, and run from Γ up to the wave that doubles the primitive cell. A point with * is interpolated, which is least sure for the lowest branches, and can make a real mode imaginary. At ζ = 0 the longitudinal modes have their shift for that direction.", "A negative frequency is an imaginary one.", "Wavevectors q are in the reciprocal axes of the conventional cell.", "The remaining notes are on the crystal's structure and ground state.", "In our tests on five chlorides and bromides, the gap in r²SCAN with a U was up to 1.5 eV too narrow. We have tested no fluoride, whose gap may be several eV too narrow.", "r²SCAN+U can choose the wrong magnetic order, or give one to a crystal that really has none.", "With a U, an order of the d orbitals can distort a crystal far more than it really does."], "caution": "Some of these results are doubtful; see the notes after them.", "values": {"has_imaginary_modes": true, "most_imaginary_frequency_cm-1": -40, "most_imaginary_at": "Γ", "highest_frequency_cm-1": 600, "optical_frequencies_at_gamma_cm-1": [-40, -40, -34, 103, 106, 106, 107, 108, 108, 153, 153, 185, 231, 234, 234, 244, 244, 247, 303, 309, 309, 360, 360, 520, 527, 527, 557], "highest_longitudinal_frequency_at_gamma_cm-1": 600, "frequencies_at_zone_boundary_cm-1": {"q = (0, 1/2, 1)": [-33, 84, 85, 87, 89, 89, 102, 102, 102, 107, 131, 133, 162, 168, 193, 212, 213, 214, 224, 224, 260, 314, 317, 333, 352, 455, 525, 531, 545, 549], "q = (1/2, 0, 1/2)": [56, 63, 65, 82, 84, 94, 97, 105, 108, 111, 115, 142, 144, 175, 200, 222, 223, 225, 247, 249, 274, 282, 284, 303, 386, 389, 507, 514, 558, 600], "q = (0, 0, 3/2)": [56, 61, 61, 79, 79, 93, 93, 102, 111, 111, 116, 144, 171, 171, 174, 221, 221, 227, 247, 247, 283, 283, 285, 298, 389, 389, 514, 514, 558, 595]}, "dispersion_cm-1": {"(ζ, 0, 0)": {"ζ = 0": [-40, -40, -34, 0, 0, 0, 103, 106, 107, 108, 108, 149, 153, 156, 185, 231, 234, 244, 244, 247, 269, 303, 309, 309, 360, 360, 520, 527, 557, 600], "ζ = 3/4*": [57, 60, 65, 73, 78, 97, 100, 100, 105, 110, 111, 141, 156, 172, 185, 223, 225, 230, 240, 243, 263, 282, 299, 320, 387, 388, 514, 531, 556, 581], "ζ = 3/2": [-33, 84, 85, 87, 89, 89, 102, 102, 102, 107, 131, 133, 162, 168, 193, 212, 213, 214, 224, 224, 260, 314, 317, 333, 352, 455, 525, 531, 545, 549]}, "(ζ, ζ, 0)": {"ζ = 0": [-40, -40, -34, 0, 0, 0, 103, 106, 107, 108, 108, 149, 153, 156, 185, 231, 234, 244, 244, 247, 269, 303, 309, 309, 360, 360, 520, 527, 557, 600], "ζ = 1/3*": [50, 78, 84, 86, 92, 93, 93, 104, 109, 110, 114, 129, 156, 166, 195, 218, 223, 230, 233, 236, 249, 291, 309, 326, 378, 409, 514, 537, 553, 569], "ζ = 1/2": [-33, 84, 85, 87, 89, 89, 102, 102, 102, 107, 131, 133, 162, 168, 193, 212, 213, 214, 224, 224, 260, 314, 317, 333, 352, 455, 525, 531, 545, 549]}, "(0, 0, ζ)": {"ζ = 0": [-40, -40, -34, 0, 0, 0, 106, 106, 107, 108, 108, 150, 153, 153, 185, 234, 234, 244, 244, 247, 271, 304, 309, 309, 360, 360, 527, 527, 557, 594], "ζ = 3/4*": [29, 33, 33, 48, 48, 82, 103, 103, 105, 110, 110, 142, 160, 160, 180, 235, 235, 239, 240, 240, 278, 295, 295, 301, 376, 376, 521, 521, 558, 594], "ζ = 3/2": [56, 61, 61, 79, 79, 93, 93, 102, 111, 111, 116, 144, 171, 171, 174, 221, 221, 227, 247, 247, 283, 283, 285, 298, 389, 389, 514, 514, 558, 595]}}, "density_of_states": {"bin_width_cm-1": 40, "percent_of_modes": [2, 9, 24, 7, 7, 14, 6, 9, 2, 4, 2, 0, 2, 8, 3, 0], "percent_imaginary": 0.9}, "mean_frequency_cm-1": null, "zero_point_energy_meV_per_atom": null, "vibrational_entropy_J_per_K_mol_atoms": null, "isochoric_heat_capacity_J_per_K_mol_atoms": null}, "structure": {"cell": {"a": 5.854, "c": 14.425}, "sites": [["K", "6c", 0, 0, 0.2488], ["Na", "3a", 0, 0, 0], ["V", "3b", 0, 0, 0.5], ["F", "18h", 0.1559, 0.8441, 0.5778]], "relaxed_in": "r²SCAN+U (U = 1 eV on V)", "starting_structure": "a calculated one from the Materials Project"}, "ground_state": {"method": "r²SCAN+U", "program": "our DFT code", "energy_above_hull_meV_per_atom": 0, "magnetic_order": "ferromagnetic", "kind_of_order_is_decided_in_this_method": false}, "notes_on_the_results": {"notes": ["There are imaginary modes at 2 of the 4 wavevectors that were calculated. The lowest calculated mode is 40i cm⁻¹ at Γ. It has 100% of its kinetic energy on F. F moves furthest. So the crystal would distort at 0 K, unless zero-point motion prevents it. Heat can make such a structure stable, which harmonic phonons can't show.", "The sums over the modes don't count as values, since they need every mode to be real. With every imaginary mode, which is 0.9% of all, taken as a real one of the same size, the sums over the zone give a mean frequency of 229 cm⁻¹, a zero-point energy of 42.6 meV per atom, and at 298 K an entropy of 30.3 and a heat capacity of 21.9 J/(K·mol of atoms). The lowest gap in the spectrum runs from 200 to 212 cm⁻¹.", "The forces are those of its calculated ferromagnetic order at 0 K.", "Its d or f orbitals are ordered, and how its modes split depends on which of their states the search found.", "The remaining notes are on the crystal's structure and ground state.", "The crystal's structure is within 0.1 Å of space group Fm-3m.", "The crystal's relaxation began in space group Fm-3m with 10 atoms in the primitive cell, and didn't keep that symmetry.", "The magnetic order is undecided, since the lowest states are too close to rank with confidence.", "The gap depends on the order: in r²SCAN+U and on the same k-points, another state, with opposed spins and no net moment, has a gap that is 0.08 eV wider."]}, "run_times": {"this_property": ["Our DFT code, r²SCAN+U single point (10 atoms, 6×6×6 k-mesh, spin-polarised): 20 s on 4 vCPUs (AMD EPYC).", "Our DFT code, r²SCAN+U single point, 34 runs (spin-polarised): from 22 s (10 atoms, 6×6×6 k-mesh) to 62 s (20 atoms, 108 k-points) on 16 vCPUs (AMD EPYC), summing to 25 min.", "Our DFT code, PBEsol+U single point, 4 runs (10 atoms, spin-polarised): from 5 s to 9 s (both of those: 4×4×4 k-mesh) on 4 vCPUs (AMD EPYC), summing to 26 s.", "Our DFT code, PBEsol+U search for the lowest filling of the orbitals, 2 runs (10 atoms, 16 k-points, spin-polarised, light settings): 3 to 13 s each on 4 vCPUs (AMD EPYC).", "Our DFT code, PBEsol+U relaxation (10 atoms, 4×4×4 k-mesh, spin-polarised, 7 steps): 12 s on 4 vCPUs (AMD EPYC).", "Our DFT code, PBEsol+U relaxation (10 atoms, 320 k-points, spin-polarised, 2 steps): 8 s on 16 vCPUs (AMD EPYC).", "Our DFT code, PBEsol+U single point with band energies, 2 runs (10 atoms, 320 k-points, spin-polarised): 17 s (bands at 30 k-points) and 18 s (bands at 60 k-points) on 4 vCPUs (AMD EPYC).", "Our DFT code, PBEsol+U DFPT permittivity and Born charges with their ground state (10 atoms, 5×5×5 k-mesh, further k-points of its own for the field's response, spin-polarised): 34 s on 16 vCPUs (AMD EPYC).", "phonopy, phonon spectrum and thermal properties from given force constants (10 atoms): 3 s on 4 vCPUs (AMD EPYC).", "phonopy, phonon density of states from given force constants (10 atoms): 3 s on 4 vCPUs (AMD EPYC).", "phonopy, phonon dispersion from given force constants (10 atoms): 1 s on 4 vCPUs (AMD EPYC).", "Together these used 7.0 vCPU-hours."]}}